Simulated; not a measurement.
{"formula": "Mg4RuPtSi2", "space_group": "P-6m2", "property": "Bader charges", "method": {"name": "r²SCAN, with Bader's analysis of the density", "program": "our DFT code", "known_error": "In our tests on over 100 crystals, our DFT code's and VASP's mean charges of an element differed by 0.01 e in the median, and by about 0.3 e at most, in perchlorates, where our DFT code's match a calculation with all the electrons."}, "notes": ["Sites are numbered by element in the order of the structure's list, and are given only where an element's atoms differ by 0.05 e or more.", "A Bader charge is not an oxidation state: in a salt it's usually smaller, and in an alloy it also counts how the atoms share the space.", "Our own script averages the atoms' charges, and gives any maximum of the density on a bond between two like atoms of a non-metal or metalloid to those atoms.", "Electrons between the atoms, as in an electride, count as an atom's unless the density has a maximum there.", "The values leave out spin–orbit coupling."], "structure": {"cell": {"a": 4.189, "c": 8.893}, "sites": [["Mg", "2g", 0, 0, 0.3319], ["Mg", "2h", "1/3", "2/3", 0.1623], ["Ru", "1a", 0, 0, 0], ["Pt", "1d", "1/3", "2/3", 0.5], ["Si", "1e", "2/3", "1/3", 0], ["Si", "1f", "2/3", "1/3", 0.5]], "relaxed_in": "r²SCAN", "starting_structure": "a calculated one from the Open Quantum Materials Database"}, "values": {"mean_charges_e": {"Mg": 1.54, "Ru": -2.94, "Pt": -3.05, "Si": -0.09}, "charges_of_unlike_sites_e": {"Si1": -0.37, "Si2": 0.2}, "mean_basin_volumes_Å3": {"Mg": 6.4, "Ru": 35.4, "Pt": 35.2, "Si": 19.5}}, "ground_state": {"method": "r²SCAN", "program": "our DFT code", "energy_above_hull_meV_per_atom": 8, "magnetic_order": "none"}, "run_times": {"this_property": ["Our DFT code, r²SCAN single point with Bader charges (8 atoms, 864 k-points): 23 s on 4 vCPUs (AMD EPYC)."]}}